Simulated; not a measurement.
{"molecule": "tBuNHNH2", "what": "The cross section and rate for the ionisation of tert-butylhydrazine by electrons, with its polarisability, in the gas", "formula": "C4H12N2", "smiles": "CC(C)(C)NN", "about": "Each species is calculated as one molecule in vacuum, in its lowest form found. Molecules are chosen to fill series, and some have never been made.", "series": ["The ions of hydrazines, in the gas"], "method": {"structure": "The lowest form found of the neutral, a singlet, from starts that the learned potential OrbMol-v2 proposed. It was relaxed in ωB97X-D3(BJ), in PySCF.", "cross_section": "The binary-encounter-Bethe (BEB) model of Kim and Rudd (Phys. Rev. A 50, 3954), a formula with no fitted constant, on the binding and kinetic energies of Hartree–Fock orbitals from PySCF 2.15.1. Those are in def2-TZVP. The level with the largest share (99%) of the orbital that ωB97X-D3(BJ)'s ion lacks is moved to ωB97M-V's vertical ionisation energy, as is any that lies above that, and the others keep Hartree–Fock's energies, which are often too deep. The rates depend strongly on those levels, so they're rougher than the peak. It's the total over all the ions that a collision gives, but leaves out excitation followed by autoionisation. Orbitals of like energies are listed together.", "on_G₀W₀'s_levels": "The same sum, on ωB97X-D3(BJ)'s orbitals in that basis, with their binding energies from PySCF's G₀W₀ (density-fitted, by analytic continuation), and with no level moved. Each estimates a band of the photoelectron spectrum, without spin–orbit coupling, though beyond about 20 eV a real band often breaks up into satellites. Levels that DFT puts deeper than 40 eV only keep DFT's energies, and are marked so. A level's make-up is Löwdin's, in the free atoms' orbitals.", "dipole_and_polarisability": "ωB97M-V without its VV10 term, in PySCF, with all electrons in x2c-TZVPPall and diffuse functions. The polarisability is the electronic part alone, from the dipole in small static fields."}, "checks_against_measurements": ["On 13 measured peak cross sections of main-group molecules (etchants, CO2 and halides of Si, Ga, Ge and Sn), BEB on Hartree–Fock's levels is off by a mean of 1.54 Å² (20.6%), and it misses the limits that were set beforehand (20% in values, 50% in their differences, and 85% of those with the right sign). Its mean signed error is -9.8%, and its largest is 3.71 Å². Its differences between related molecules are 38% off, and 10 of the 11 that are clearly not zero have the right sign. On those 13, BEB on G₀W₀'s levels is off by 22.7%, and misses the limits too. On 7 more (alcohols, oxides of nitrogen and C2H2), which are too few to judge, the two are off by 12.5% and 20.6%, or 16.1% and 19.5% with a rough value for SiMe4.", "The rates, and the cross sections away from the peak, aren't checked.", "On 240 measured photoelectron bands up to 20 eV, of 50 small closed-shell molecules with no metal (matched in order), G₀W₀ is off by a mean of 0.24 eV (1.6%) and at most 1.0 eV, which passes the limit of 3% that was set beforehand. On 58 measured first bands of closed shells, many with heavy atoms, G₀W₀ is off by a mean of 0.15 eV (1.3%) and at most 0.5 eV, which passes the limit of 3% that was set beforehand. Radicals' aren't checked.", "On 16 measured polarisabilities (of hydrides, halides, three metallocenes and OsO4), ωB97M-V is off by a mean of 0.31 Å³ (3.6%), which passes the limit of 6% that was set beforehand, as do its trends. Its mean signed error is -2.2%, and its largest is 0.93 Å³. Its differences between related molecules are 11% off, and 23 of the 23 that are clearly not zero have the right sign."], "vertical_ionisation_energy_eV": {"ωB97M-V": 8.93, "PBE0-D3(BJ)": 8.75, "r²SCAN-D4": 8.64, "B2GP-PLYP-D3(BJ)": 8.92, "CCSD(T)": 9.01}, "Hartree–Fock_orbitals_[binding_eV,kinetic_eV,electrons]": [[10.3, 47.1, 2, "moved to the ionisation energy"], [11.0, 46.0, 2], [12.5, 35.8, 2], [12.8, 34.5, 2], [13.7, 28.6, 2], [13.7, 35.3, 2], [14.4, 28.6, 4], [15.6, 28.4, 2], [16.2, 27.1, 2], [17.0, 31.0, 2], [17.9, 34.7, 2], [18.6, 36.1, 2], [20.2, 38.0, 2], [25.1, 35.0, 4], [26.5, 45.7, 2], [29.8, 41.2, 2], [34.5, 48.8, 2], [305.2, 435.9, 8], [423.5, 601.9, 4]], "BEB_cross_section_Å²": {"10 eV": 0.143, "12 eV": 0.505, "15 eV": 1.69, "20 eV": 4.88, "30 eV": 9.93, "50 eV": 14.4, "70 eV": 15.5, "100 eV": 15.2, "200 eV": 12.2, "500 eV": 7.19, "1000 eV": 4.37}, "its_peak": {"eV": 78, "Å²": 15.5}, "BEB_rate_coefficient_for_Maxwellian_electrons_m³_per_s": {"kT = 2 eV": {"value": 3.2e-16, "with_the_methods'_highest_and_lowest_ionisation_energies": [3.1e-16, 3.6e-16]}, "kT = 3 eV": {"value": 2.6e-15, "with_the_methods'_highest_and_lowest_ionisation_energies": [2.5e-15, 2.8e-15]}, "kT = 5 eV": {"value": 1.8e-14, "with_the_methods'_highest_and_lowest_ionisation_energies": [1.8e-14, 1.8e-14]}, "kT = 10 eV": {"value": 9.9e-14, "with_the_methods'_highest_and_lowest_ionisation_energies": [9.8e-14, 1e-13]}}, "on_G₀W₀'s_levels": {"G₀W₀_levels_[binding_eV,kinetic_eV,electrons,make-up]": [[9.2, 48.3, 2, "73% N 2p"], [9.9, 47.0, 2, "81% N 2p"], [11.7, 36.2, 2, "72% C 2p, 21% H 1s"], [12.0, 34.8, 2, "66% C 2p, 25% H 1s"], [12.9, 35.5, 2, "47% C 2p, 29% H 1s"], [13.0, 29.8, 2, "55% C 2p, 40% H 1s"], [13.6, 29.4, 4, "56% C 2p, 36% H 1s"], [14.7, 29.0, 2, "58% C 2p, 29% H 1s"], [15.1, 27.5, 2, "63% C 2p, 27% H 1s"], [15.9, 31.3, 2, "52% C 2p, 22% N 2p"], [16.8, 35.2, 2, "54% N 2p, 25% H 1s"], [17.3, 37.7, 2, "66% N 2p, 22% H 1s"], [18.3, 39.1, 2, "27% H 1s, 24% N 2p"], [22.2, 35.8, 4, "46% C 2s, 32% H 1s"], [23.4, 46.5, 2, "31% N 2s, 26% H 1s"], [25.9, 41.9, 2, "44% C 2s"], [29.8, 49.8, 2, "61% N 2s"], [279.3, 435.5, 8, "99% C 1s", "DFT's"], [392.2, 601.4, 4, "100% N 1s", "DFT's"]], "BEB_cross_section_Å²": {"10 eV": 0.109, "12 eV": 0.603, "15 eV": 2.24, "20 eV": 5.99, "30 eV": 11.6, "50 eV": 16.2, "70 eV": 17.2, "100 eV": 16.8, "200 eV": 13.3, "500 eV": 7.82, "1000 eV": 4.74}, "its_peak": {"eV": 74, "Å²": 17.3}, "BEB_rate_coefficient_for_Maxwellian_electrons_m³_per_s": {"kT = 2 eV": 3.9e-16, "kT = 3 eV": 3.2e-15, "kT = 5 eV": 2.2e-14, "kT = 10 eV": 1.2e-13}, "agreement": "Its first level, at 9.17 eV, is 3% above ωB97M-V's vertical ionisation energy. Its peak is 11% above that on Hartree–Fock's levels, and its rate at kT = 3 eV is 24% above theirs."}, "in_ωB97M-V": {"dipole_moment_D": 1.59, "mean_polarisability_Å³": 10.6}, "atoms_in_ωB97X-D3(BJ)_Å": "C 0.000 0.000 0.000; C 0.013 -1.514 0.264; C 0.107 -1.789 1.766; C -1.251 -2.157 -0.314; N 1.148 -2.183 -0.406; N 2.402 -1.614 -0.062; H 0.904 0.475 0.410; H -0.047 0.209 -1.083; H -0.874 0.475 0.473; H 1.048 -1.388 2.168; H -0.734 -1.317 2.300; H 0.082 -2.872 1.957; H -1.327 -1.978 -1.401; H -1.241 -3.245 -0.145; H -2.152 -1.736 0.158; H 0.999 -2.147 -1.411; H 3.103 -2.343 -0.101; H 2.676 -0.869 -0.696", "run_times": ["ωB97X-D3(BJ) relaxations of a neutral species, with its vibrations, and its single points in four functionals and with spin–orbit coupling, and its ions at that structure, its Hartree–Fock orbitals and its dipole in small fields, in PySCF (18 atoms): 447 s on 8 vCPUs (AMD EPYC).", "ωB97X-D3(BJ) single points of a neutral and its cation, with the neutral's Hartree–Fock orbitals and G0W0 levels, in PySCF (18 atoms): 68 s on 4 vCPUs (AMD EPYC)."]}